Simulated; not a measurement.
{"step": "Ni(CH2CHCH2)2* + H* → Ni(CH2CHCH2)* + CH3CHCH2*", "covered_by": "H*, 8 in the cell, or 7.6 a nm²", "face": "δ-Ni₂Si(100)", "about": "Part of a network of reactions for the thermal atomic layer deposition of Ni2Si on itself. The slab was cut from the crystal at rev-vdW-DF2's lattice (a = 5.016, b = 3.715, c = 7.040 Å), and is 6.9 Å thick, with its lowest 44% of atoms held and Ni outermost. In rev-vdW-DF2 it had the lowest surface energy, by only 1 to 3%, of 57 endings of 9 low-index faces that aren't polar, each in its smallest cell, at chemical potentials midway between those of the film's equilibria with its two neighbouring solids. In rev-vdW-DF2's tests of this slab with Cl, CO and an adatom, a finer k-mesh than the energies' moved an energy of adsorption by up to 0.007 eV (0.5%), a wider cell (where the site was the same) by 0.009 eV (0.7%), and more held layers by 0.07 eV (5.0%), where the percentages are of those energies' mean size. The film is taken to be this form of the crystal, though it may grow in another, or be amorphous.", "method": "Plane-wave PAW DFT in our DFT code. rev-vdW-DF2 made the structures and vibrations, from starts that learned potentials proposed, and r²SCAN+rVV10, optB88-vdW and RPBE are single points on those structures. optB88-vdW is close kin to rev-vdW-DF2, so their agreement shows little. RPBE has no dispersion, so it binds large fragments too weakly, to the slab and to each other. A star marks what is adsorbed. Energies are electronic, with no zero-point energy unless they say so. PET-MAD ran with D3 dispersion. The slab is Ni48Si24, with its lowest 32 atoms held, in a cell of 1.05 nm² by 25 Å, with a dipole correction. Its k-mesh is 2×2 shifted for structures and 3×3 for energies, which are extrapolated from a Gaussian smearing of 0.2 eV. Each energy had a search for lower electronic states. rev-vdW-DF2's also tested for a magnet, and the other methods have spin only where it found one. In a bond or a structure the slab's atoms are marked (s) and the layer's (l), and z is from the slab's highest atom under the layer alone. Atoms count as bonded within 1.22 times the sum of their covalent radii plus 0.1 Å, and hollows of different stacking aren't told apart. Wavenumbers are with the slab held still, so by the reduced mass the stretch of a bond to one of its atoms is too low, by up to about half where that atom is much the lighter. The layer is held still too, so the stretch of a heavy atom's bond to one of its light atoms can be several times too low. The layer's copies are spectators, and whatever the equation names is added to them. Every structure has that same count, which stay whole on the slab but are arranged anew, and its energy is taken against the layer alone, as its own search arranged it, which needn't be the lowest way. What is added can squeeze the spectators into the rest of a small cell, which can cost more than on a wide face at this coverage. Only a metal atom that is added, bare or in a complex, may bond to spectators, and not if one of its ligands is their like. Any other bond to one counts as another species, and so as another step. Whether such a layer would form, or last at a process's temperature, isn't tested here. Each reactant and product is at its lowest found, in a cell of its own with the whole layer. But Ni(CH2CHCH2)2* was sought by landing the free molecule, so a lower form may lie behind a barrier. A path may pass through such a form, and the values still count from the given one.", "the_layer_alone_in_rev-vdW-DF2": {"copies_by_their_bonds": {"H to 2 Ni": 4, "H to 1 Ni and 1 Si": 4}}, "search": "The learned potential PET-MAD began 32 scans, tried tops in 80 further arrangements of the spectators, and refined the lowest. A further search put DFT's top on the clean face among the spectators. DFT tried only the lowest few paths, and a lower one may exist. Moves between sites, of the spectators too, are taken to be faster than the step.", "known_errors": ["Against 15 barriers of small molecules on Ru, Rh, Ir and NiAl, derived from measurements (three are those of functionals that match molecular beams, one of them RPBE), the mean absolute error was 0.41 eV (46% of the mean size) in rev-vdW-DF2, 0.50 (55%) in r²SCAN+rVV10, 0.35 (39%) in optB88-vdW and 0.16 (18%) in RPBE. On average rev-vdW-DF2 put the 7 from the gas 0.56 eV (77%) too low, the 5 splittings on the surface 0.29 eV (31%) too low and the 3 recombinations 0.28 eV (22%) too high. In rev-vdW-DF2, 29 differences between them of over 0.2 eV (0.87 on average) were 58% off, and 86% had the right sign. So rev-vdW-DF2 missed our pass mark (0.2 eV and 25%, with differences under 50% off and 85% right in sign). RPBE met it. Trends between faces are barely tested. No measured case had a halogen, a precursor or a large ligand, or was on Mo or a silicide.", "In all 26 whole reactions that were checked against tabulated enthalpies (of metal halides, carbonyls and RuO₄), all four methods put the way from the gaseous precursor to the film too far uphill, by a mean 1.6 to 1.9 eV a molecule (47% to 57% of the mean size). Their spread doesn't show this error, and how it's shared among the steps is unknown.", "That check is of clean faces. Among spectators only two values were checked, water's binding among O on Ru and CO's barrier to burning among O on Rh (with 0.44 of a layer, against the measured 0.5), and the mean absolute error was 0.18 eV (20% of the mean size) in rev-vdW-DF2, 0.33 (37%) in r²SCAN+rVV10, 0.18 (21%) in optB88-vdW and 0.27 (30%) in RPBE. These are too few for a pass.", "A lower arrangement may exist. A fragment that is no step's reactant has seldom had such a start.", "Of 161 random states and tops on covered faces, a search twice as long from another seed found one lower by over 0.1 eV for 29 (18%), by 1.12 eV at most, and only a higher one for 25. It found one for 1 of the 2 that had none.", "In 14 random cases with no spin in the narrower cells, VASP's r²SCAN+rVV10 gave the saddles' heights over their two ends within 0.008 eV of this program's on average (1.0% of their mean size), and 0.04 eV at worst."], "outcome": "The top is a saddle that was converged on DFT's forces, with a negative curvature along its mode. DFT relaxations from its two sides gave the structures before and after it. Those could stop at 0.05 eV/Å, so either may be a shelf and no true minimum.", "top_above_the_reactants_eV": {"covered": {"rev-vdW-DF2": 0.61, "r²SCAN+rVV10": 0.55, "optB88-vdW": 0.77, "RPBE": 0.8, "range": "0.25 eV, 37% of their mean size (0.22 eV without RPBE)"}, "clean": {"rev-vdW-DF2": 0.81, "r²SCAN+rVV10": 0.91, "optB88-vdW": 0.78, "RPBE": 0.84}}, "rise_of_the_top_from_the_clean_face_eV": {"rev-vdW-DF2": 0.6, "r²SCAN+rVV10": 0.51, "optB88-vdW": 0.58, "RPBE": 0.77, "range": "0.26 eV, 42% of their mean size (0.09 eV without RPBE)", "signs": "agree"}, "rates": {"about": "By transition-state theory, at kT/h over the highest in free energy of the top and the two sides, with no tunnelling, diffusion or count of equivalent paths. Where two fragments meet, a constant is per site, and is to be multiplied by both coverages. The adsorbate's atoms vibrate harmonically on a rigid slab, with imaginary modes and those under 50 cm⁻¹ raised to that, which understates the entropy of what is loosely bound. They leave out the layer's own vibrations and the entropy of its arrangements. The products apart have no energy here, so no rise to them is counted.", "°C": [200, 300, 400], "forward": {"rev-vdW-DF2_zero_point_change_to_the_top_eV": -0.07, "rev-vdW-DF2_prefactor_over_the_top_at_300_°C_per_s": "3.1e+12", "log10_rate_constant_per_s": {"rev-vdW-DF2": [6.7, 7.8, 8.5], "r²SCAN+rVV10": [7.4, 8.3, 8.9], "optB88-vdW": [5.0, 6.3, 7.3], "RPBE": [4.7, 6.1, 7.0], "range": [2.7, 2.2, 1.9], "range_without_RPBE": [2.4, 2.0, 1.6]}}}, "in_rev-vdW-DF2": {"apart": {"Ni(CH2CHCH2)2*": "Ni to 2 Ni and 2 Si; C to 1 Ni (×3); Ni to a spectator's H", "H*": "H to 1 Ni and 1 Si"}, "along_the_path": {"before": {"eV_against_the_top_on_the_structures_mesh": -0.44, "parting_Ni1–C15_Å": 2.02, "forming_C15–H18_Å": 2.5, "bonded": "Ni to 3 Ni and 1 Si; C to 1 Ni (×4); H to 1 Ni"}, "top": {"eV_against_the_top_on_the_structures_mesh": 0.0, "parting_Ni1–C15_Å": 2.1, "forming_C15–H18_Å": 1.52, "bonded": "Ni to 2 Ni and 1 Si; C to 1 Ni (×5); H to 1 Ni"}, "after": {"eV_against_the_top_on_the_structures_mesh": -0.94, "parting_Ni1–C15_Å": 3.81, "forming_C15–H18_Å": 1.1, "bonded": "Ni to 4 Ni and 3 Si; C to 1 Ni (×5)"}}, "at_the_top": {"bonds_to_the_slab_Å": {"Ni1–Si(s)": [2.29], "Ni1–Ni(s)": [2.38, 2.4], "C2–Ni(s)": [2.06], "C5–Ni(s)": [2.1], "C7–Ni(s)": [2.12], "C10–Ni(s)": [2.05], "C13–Ni(s)": [2.1], "H18–Ni(s)": [1.79]}, "own_bonds_Å": {"C2–C5": 1.4, "Ni1–C7": 2.16, "C5–C7": 1.46, "C10–C13": 1.4, "Ni1–C15": 2.1, "C13–C15": 1.49, "Ni1–H18": 1.54}, "bader_charge_e": -0.29, "bader_charges_e": {"Ni1": 0.22, "C2": -0.13, "C5": -0.09, "C7": -0.23, "C10": -0.13, "C13": -0.09, "C15": -0.14}, "work_function_eV": {"the_layer_alone": 5.42, "with_it": 4.24}, "wavenumbers_cm-1": "760i 74 110 129 137 145 183 198 216 231 300 316 329 371 397 431 438 464 561 677 711 723 792 869 876 893 894 917 924 940 957 992 1093 1161 1172 1231 1238 1344 1369 1398 1410 1480 1481 1688 2719 2948 2980 2999 3019 3021 3032 3051 3105 3111", "to_the_nearest_spectators_Å": ["H3–H(l) 2.36", "H14–H(l) 2.40", "H3–H(l) 2.45"], "structure_Å": "Ni1 0.00 0.00 0.94; C2 -4.00 0.06 2.01; H3 -4.51 1.01 1.90; H4 -4.59 -0.75 2.44; C5 -2.60 0.00 2.10; H6 -2.17 -0.91 2.53; C7 -1.67 1.08 1.77; H8 -0.73 1.08 2.38; H9 -2.09 2.10 1.83; C10 -0.79 -3.54 2.09; H11 -1.72 -3.06 2.42; H12 -0.77 -4.63 2.19; C13 0.42 -2.85 2.05; H14 1.34 -3.45 2.02; C15 0.61 -1.41 2.38; H16 -0.21 -1.01 3.00; H17 1.56 -1.23 2.91; H18 1.26 -0.86 1.13; Si(s) -0.96 -0.83 -0.96; Ni(s) -1.51 1.37 -0.32; Ni(s) 1.33 -1.19 -0.63; Ni(s) -3.25 -0.50 0.17; Ni(s) -0.44 -3.03 0.14; H(l) -4.97 3.13 0.96; H(l) 3.16 -4.60 0.96; H(l) -6.76 1.02 0.91"}}, "notes": ["Ni(CH2CHCH2)2* is bound differently on the clean face (Ni to 3 Ni and 2 Si; C to 1 Ni (×4); C to 2 Ni; H to 1 Ni), so the two faces' values are of unlike states."], "run_times": ["a search for a fragment's layers with the learned potential PET-MAD (97 atoms): 1,831 s on 16 vCPUs (AMD EPYC).", "anneals by molecular dynamics, and relaxations with a learned potential, and not DFT (80 atoms): 147 s on one shared H100.", "relaxations with a learned potential, and not DFT (80 atoms): 1 s on one shared H100.", "rev-vdW-DF2 relaxation of a slab in our DFT code, 5 runs (80 atoms): 53 to 76 s each on 16 vCPUs (AMD EPYC, Intel Xeon).", "rev-vdW-DF2 single point on a slab in our DFT code, with a search for lower electronic states, 4 runs (80 to 98 atoms): 33 to 1,092 s each on 16 vCPUs (AMD EPYC, Intel Xeon).", "a search for a fragment's poses with the learned potential PET-MAD (89 atoms): 1,311 s on 16 vCPUs (AMD EPYC).", "a search for a step's saddles with the learned potential PET-MAD, 3 runs (90 to 98 atoms): 384 to 4,540 s each on 16 vCPUs (AMD EPYC, Intel Xeon).", "a search for a fragment's poses among spectators with the learned potential PET-MAD (97 atoms): 896 s on 16 vCPUs (AMD EPYC).", "rev-vdW-DF2 search for a saddle and its ends in our DFT code, with the learned potential PET-MAD choosing the steps, 3 runs (98 atoms): 730 to 964 s each on 16 vCPUs (AMD EPYC, Intel Xeon).", "r²SCAN+rVV10 single point on a slab in our DFT code, with a search for lower electronic states, 2 runs (80 to 98 atoms): 155 to 441 s each on 16 vCPUs (AMD EPYC, Intel Xeon).", "optB88-vdW single point on a slab in our DFT code, with a search for lower electronic states, 2 runs (80 to 98 atoms): 47 to 177 s each on 16 vCPUs (AMD EPYC, Intel Xeon).", "RPBE single point on a slab in our DFT code, with a search for lower electronic states, 2 runs (80 to 98 atoms): 37 to 76 s each on 16 vCPUs (AMD EPYC, Intel Xeon).", "rev-vdW-DF2 force constants of an adsorbate by finite differences in our DFT code, 3 runs (98 atoms): 898 to 1,726 s each on 16 vCPUs (Intel Xeon)."]}